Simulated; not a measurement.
{"formula": "Sr3Fe2MoO9", "space_group": "P-3m1", "property": "refractive index and optical absorption", "method": {"name": "r²SCAN+U by independent particles, moved to HSE06's gap, without excitons, local fields, phonons or spin–orbit coupling", "program": "dft", "known_error": "We have no test on magnets, and in our tests on 54 other crystals with direct gaps over 1.2 eV, it missed the refractive index measured below the gap by 3% on average."}, "notes": ["In a magnet one shift for all transitions is crude, and those within an ion's own shell, which colour many such crystals, are missing.", "The onsets share the error of HSE06's gap. In our tests on 44 magnetic insulators of 3d metals, HSE06 missed the measured gap, mostly an edge of absorption, by 0.7 eV on average, and was usually too wide.", "The remaining notes are on the crystal's structure and ground state.", "In our tests on oxides, the gap in r²SCAN with a U missed measured ones by 0.5 eV on average, and was about as often too wide as too narrow.", "r²SCAN+U can choose the wrong magnetic order, or give one to a crystal that really has none."], "structure": {"cell": {"a": 5.572, "c": 6.854}, "sites": [["Sr", "1a", 0, 0, 0], ["Sr", "2d", "1/3", "2/3", 0.3196], ["Fe", "2d", "1/3", "2/3", 0.8472], ["Mo", "1b", 0, 0, 0.5], ["O", "3e", 0.5, 0, 0], ["O", "6i", 0.1621, 0.8379, 0.6599]], "relaxed_in": "r²SCAN+U (U = 2.5 eV on Fe and 2.7 eV on Mo)", "starting_structure": "a calculated one from the Alexandria database"}, "values": {"refractive_index_at_long_wavelengths": 2.26, "electronic_permittivity": 5.1, "refractive_index_at_589_nm": 2.38, "refractive_index_at_589_nm_by_polarisation": {"across c": 2.38, "along c": 2.37}, "birefringence_at_long_wavelengths": 0.009, "birefringence_at_589_nm": 0.01, "abbe_number": 13, "onset_of_direct_absorption_at_1_per_μm_eV": 3.19, "onset_above_band_gap_eV": 0.23, "onset_of_direct_absorption_at_10_per_μm_eV": 3.56, "direct_absorption_at_589_nm_per_μm": 0, "efficiency_of_an_ideal_solar_cell_0.5_μm_thick_by_direct_absorption_percent": 2.9}, "ground_state": {"method": "r²SCAN+U", "program": "dft", "energy_above_hull_meV_per_atom": 0, "magnetic_order": "antiferromagnetic"}, "notes_on_the_results": {"notes": ["Every transition is moved up by 0.85 eV, which makes the least direct gap 3.08 eV, as in HSE06. The band gap in HSE06 is 2.96 eV, and without phonons nothing is absorbed between the two.", "The transition across r²SCAN+U's least direct gap, at A, is weak: its Kane energy 2|p|²/m is 0.14 eV, as a mean over polarisations (0.20 across c and 0.00 along c). That is summed over the 2 transitions within about 0.03 eV of the lowest. The first transition at that point whose mean Kane energy is 1 eV or more lies 1.67 eV higher.", "Some polarisation reaches 1 per μm at 3.18 eV, and at 3.27 eV all of them do, a spread of 0.09 eV. By axis, it is first reached at 3.18 eV across c and 3.27 eV along c.", "Up to 10 eV, the mean ε₂, smoothed by 0.1 eV, has peaks of 11 at 5.3 eV and 4.7 at 9.7 eV.", "Sunlight (AM1.5G) offers 2.1 mA/cm² above the band gap of 2.96 eV, of which a film 500 nm thick on a mirror, with no reflection at its front, absorbs 1.2 by direct transitions. With only the radiative loss of a perfect absorber with that gap, a film's efficiency would be 2.9%."]}, "run_times": {"this_property": ["HSE06 single point with band energies (15 atoms, 36 k-points, bands at 3 k-points, spin-polarised): 60 s on 16 vCPUs (AMD EPYC).", "r²SCAN+U single point with independent-particle optics (15 atoms, 288 k-points, 137 bands, k·p interpolation between the k-points, spin-polarised): 61 s on 16 vCPUs (AMD EPYC).", "r²SCAN+U single point with independent-particle optics (15 atoms, 288 k-points, 1 k-point for the optics, 52 empty bands, spin-polarised): 38 s on 16 vCPUs (AMD EPYC).", "Together these used 42 vCPU-minutes."]}}